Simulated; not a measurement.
{"formula": "Bi7Ta3O18", "space_group": "P1", "property": "Pockels effect", "method": {"name": "r²SCAN perturbation theory for χ⁽²⁾, the Raman tensors, the Born charges and the vibrations at Γ, in a clamped cell at 0 K and at low optical frequency", "program": "The DFT code, with our own scripts for combining those by Veithen, Gonze and Ghosez's formula", "known_error": "In our tests on ten bulk crystals with gaps over 1.5 eV in r²SCAN, a main entry was typically 16% from the measured one and 0.6 to 1.3 times it, but three or four times off against films of AlN and GaN, and other entries were rougher."}, "notes": ["r is in Voigt's notation, with x along a, y along b and z normal to both. Symmetry gives the entries that aren't listed, and all change sign in the inverted crystal.", "Each largest value is over all polarisations of the light and directions of the field. The field's sense, which isn't given, is the one that makes r positive, and its parts' signs follow that.", "A field E changes the refractive index n by −n³rE/2.", "The electrons' and the ions' parts are given for the six largest entries only.", "Where a cation has a lone pair, as Pb, Bi and Sn can, r²SCAN can greatly overstate the polar distortion, as it did in PbTiO₃ and Sn₂P₂S₆.", "The tests that give the known error had no compound of Bi.", "The values leave out spin–orbit coupling.", "The remaining notes are on the crystal's structure and ground state.", "With spin–orbit coupling a gap in r²SCAN is usually too narrow, so it needn't be nearer the real one than the gap without."], "caution": "The crystal's structure or ground state is in some doubt; see the notes after the results.", "values": {"largest_r_pm_per_V": 5.69, "largest_n3r_pm_per_V": 74.3, "largest_n3r_over_the_permittivity_along_the_field_pm_per_V": 1.62, "of_the_largest_r": {"light_polarised": "at θ = 43° from z and φ = −105° from x", "field": "at θ = 51° from z and φ = −101° from x", "electrons_part_pm_per_V": 0.28, "ions_part_pm_per_V": 5.41, "clamped_permittivity_along_the_field": 63.9}, "of_the_largest_n3r_over_the_permittivity": {"light_polarised": "at θ = 32° from z and φ = −100° from x", "field": "at θ = 22° from z and φ = −141° from x", "refractive_index": 2.343, "r_pm_per_V": 4.85, "electrons_part_pm_per_V": 0.2, "ions_part_pm_per_V": 4.66, "clamped_permittivity_along_the_field": 38.3}, "r_pm_per_V": {"r33": 3.73, "r42": 3.39, "r12": 3.27, "r11": 2.97, "r62": -1.87, "r61": 1.6, "r22": -1.27, "r31": -1.16, "r23": 1.16, "r43": -0.84, "r63": 0.78, "r41": 0.63, "r13": -0.51, "r53": -0.51, "r52": 0.45, "r21": -0.2, "r51": 0.12, "r32": -0.08}, "electrons_parts_pm_per_V": {"r33": 0.09, "r42": 0.18, "r12": 0.02, "r11": 0.1, "r62": -0.14, "r61": 0.02}, "ions_parts_pm_per_V": {"r33": 3.64, "r42": 3.21, "r12": 3.25, "r11": 2.87, "r62": -1.73, "r61": 1.58}, "refractive_indices_for_light_polarised": {"at θ = 26° from z and φ = −175° from x": 2.312, "at θ = 86° from z and φ = −78° from x": 2.41, "at θ = 64° from z and φ = 14° from x": 2.421}}, "structure": {"cell": {"a": 6.655, "b": 7.613, "c": 16.687, "alpha": 103.15, "beta": 94.23, "gamma": 90.06}, "sites": [["Bi", "1a", 0, 0, 0], ["Bi", "1a", 0.0025, 0.4811, 0.9764], ["Bi", "1a", 0.132, 0.0336, 0.5845], ["Bi", "1a", 0.1297, 0.5413, 0.6197], ["Bi", "1a", 0.2998, 0.9045, 0.7992], ["Bi", "1a", 0.3573, 0.3889, 0.7959], ["Bi", "1a", 0.4681, 0.7556, 0.016], ["Bi", "1a", 0.4751, 0.2534, 0.0173], ["Bi", "1a", 0.6162, 0.8046, 0.616], ["Bi", "1a", 0.6292, 0.2927, 0.5884], ["Bi", "1a", 0.669, 0.0984, 0.2009], ["Bi", "1a", 0.7206, 0.5939, 0.1897], ["Bi", "1a", 0.9013, 0.7033, 0.4116], ["Bi", "1a", 0.9587, 0.2159, 0.4048], ["Ta", "1a", 0.1915, 0.8427, 0.188], ["Ta", "1a", 0.1952, 0.341, 0.1902], ["Ta", "1a", 0.418, 0.4611, 0.4167], ["Ta", "1a", 0.4237, 0.9566, 0.4119], ["Ta", "1a", 0.828, 0.6462, 0.7936], ["Ta", "1a", 0.8334, 0.1417, 0.7908], ["O", "1a", 0.1228, 0.579, 0.7598], ["O", "1a", 0.1276, 0.1781, 0.7781], ["O", "1a", 0.1179, 0.505, 0.434], ["O", "1a", 0.1239, 0.9272, 0.4443], ["O", "1a", 0.1348, 0.5978, 0.2007], ["O", "1a", 0.1625, 0.3143, 0.0606], ["O", "1a", 0.1655, 0.739, 0.0616], ["O", "1a", 0.2421, 0.0777, 0.1605], ["O", "1a", 0.2882, 0.8222, 0.6656], ["O", "1a", 0.303, 0.9275, 0.2993], ["O", "1a", 0.3086, 0.9812, 0.9652], ["O", "1a", 0.3179, 0.3677, 0.2978], ["O", "1a", 0.316, 0.4717, 0.9347], ["O", "1a", 0.333, 0.3243, 0.6473], ["O", "1a", 0.3575, 0.2192, 0.4375], ["O", "1a", 0.4568, 0.9779, 0.5372], ["O", "1a", 0.4601, 0.563, 0.5369], ["O", "1a", 0.4711, 0.6983, 0.3952], ["O", "1a", 0.4912, 0.3664, 0.156], ["O", "1a", 0.4913, 0.7872, 0.1577], ["O", "1a", 0.5472, 0.1005, 0.8026], ["O", "1a", 0.553, 0.7032, 0.8035], ["O", "1a", 0.6449, 0.0378, 0.0725], ["O", "1a", 0.6947, 0.0068, 0.4012], ["O", "1a", 0.6992, 0.4034, 0.4058], ["O", "1a", 0.7378, 0.5294, 0.0644], ["O", "1a", 0.7766, 0.5397, 0.6687], ["O", "1a", 0.7744, 0.1382, 0.6723], ["O", "1a", 0.798, 0.41, 0.8208], ["O", "1a", 0.8812, 0.7813, 0.5385], ["O", "1a", 0.8872, 0.8817, 0.764], ["O", "1a", 0.9038, 0.1604, 0.912], ["O", "1a", 0.9113, 0.8939, 0.197], ["O", "1a", 0.9153, 0.2987, 0.2016], ["O", "1a", 0.9311, 0.7474, 0.9066], ["O", "1a", 0.9693, 0.2572, 0.533]], "relaxed_in": "r²SCAN", "starting_structure": "a measured one from the Crystallography Open Database"}, "ground_state": {"method": "r²SCAN", "program": "dft", "energy_above_hull_meV_per_atom": 3, "magnetic_order": "none"}, "notes_on_the_results": {"notes": ["The electrons' response keeps r²SCAN's own gap, which is about 3.1 eV on its k-mesh, though a mesh can miss the band edges. The cell is clamped, as above its acoustic resonances, so the part that a piezoelectric strain adds is left out.", "An assumed error of 0.06 eV/Å² in the force constants could change the largest r by about 0.57 pm/V.", "The product n³r is largest for about the same light and field as r.", "An assumed error of 0.06 eV/Å² in the force constants could change the r in the largest n³r over the permittivity by about 0.56 pm/V.", "The remaining notes are on the crystal's structure and ground state.", "The ground state's band edges weren't searched for again with spin–orbit coupling, so its gap with that may be too wide.", "Without spin–orbit coupling, a wide gap in r²SCAN of an oxide of Bi is typically within about 10% of the measured edge of absorption."]}, "run_times": {"this_property": ["r²SCAN DFPT Raman tensors and χ⁽²⁾ with their ground state (56 atoms, 6 k-points, 40-point k-mesh for the density and further k-points of its own for the field's response): 27 min on 16 vCPUs (Intel Xeon).", "r²SCAN DFPT Γ-point phonons, permittivity and Born charges with their ground state (56 atoms, 12 k-points, further k-points of its own for the field's response): 12 min on 16 vCPUs (AMD EPYC).", "Together these used 11 vCPU-hours."]}}